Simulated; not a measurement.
{"material": "amorphous SiO₂/largely crystalline HfO₂ with an oxide layer of 75% Li and 25% Ta", "family": "dipole layers between amorphous silica and largely crystalline hafnia", "design": {"dopant": "Ta", "codopant": "Li", "share": 75}, "added_cations_1e14_per_cm2": {"Li": 5.44, "Ta": 1.81}, "method": "Learned potentials made this structure. NEP89 quenched the two films, and PET-MAD relaxed them, and then, with every mass set to 25 u, melted the middle of the stack at 5000 K, held it at 3200 K for 4.5 ps, cooled it to 1400 K in 9 ps and then to 100 K, and relaxed it. r²SCAN at 500 eV (PAW, Γ point, dipole correction) then relaxed it for up to 12 steps, towards 0.12 eV/Å. Atoms tagged 0 stayed where the potentials put them, and those tagged 2 moved as one body. The undoped stacks' and crystalline oxides' values were calculated beforehand in the DFT code, with the same PAW files. A threshold shift is the vacuum step of a blank, which is the same stack with a layer of HfO₂, less this stack's.", "check_against_measurements": "This method missed its check: for six elements, differences between mean shifts were 0.32 V off, where 0.25 was allowed and predicting no change gives 0.44. That supports a large change's direction, and not its size. The other quantities are unchecked. No measured shift was compared for Li.", "limits": "There is no silicon channel, gate metal or fixed charge, and the layer was put at the interface by hand. The potentials have no explicit long-range electrostatics. PET-MAD's energies favour large dipoles more than r²SCAN's do, so it probably exaggerates differences between layers. The slab's free faces can set its gap. The melt's height is fixed by an assumed volume for each oxide, which the added thickness mostly repeats.", "note": "This is one small glass. Its step scatters from glass to glass by 0.6 to 1.2 V, depending on the layer, so only the mean of many is a prediction. A state's shares are as the DFT code divides it among the atoms, and another division would give other shares.", "zero_of_the_shifts": "The blank only adds HfO₂ to HfO₂, which should shift nothing, yet its vacuum step lies 0.26 ± 0.05 V from that of the stack with no layer, for an unknown cause. So the zero of these shifts is unsure by about that much, and those from the blank were mostly more negative than the measured ones.", "threshold_shift_of_all_cells_V": {"mean": -0.899, "standard_error": 0.077, "cells": 127, "mean_from_the_stack_with_no_layer": -0.644}, "r2SCAN": {"vacuum_step_hafnia_less_silica_eV": -1.079, "slab_gap_eV": 3.907, "highest_filled_state_shares": {"O": 0.92, "Si": 0.04, "Hf": 0.0, "Li": 0.04, "Ta": 0.0}, "lowest_empty_state_shares": {"O": 0.32, "Si": 0.01, "Hf": 0.06, "Li": 0.01, "Ta": 0.6}, "threshold_shift_V": -0.349, "largest_force_left_eV_per_angstrom": 0.074, "dopants": {"Li": {"effective_coordination_number": 2.99, "oxygen_bond_angstrom": 1.93, "share_of_its_oxygens_on_Si": 0.71, "share_of_its_oxygens_on_Hf": 0.53}, "Ta": {"effective_coordination_number": 5.21, "oxygen_bond_angstrom": 1.964, "share_of_its_oxygens_on_Si": 0.2, "share_of_its_oxygens_on_Hf": 0.7}}, "Si_O_Si_bridges": 41, "oxygens_on_one_Si": 14, "O_O_bonds": 0}, "structure_from_the_learned_potentials": {"cell_angstrom": [10.5, 10.5, 28.0], "elements": "O Si Si Si O O O Si O O O Si Si O Si O Si Si Si O Si O O Si O O O Si Si O O O O O Si O O Si O O Si O O O O Si O O Si O O O O Si O Si O O O Si Si O O Si O O O O O O O O O O O O O O O Hf O O O Hf O O O Hf O O Hf O Hf O O O O Hf O O O Hf O O Hf O O Hf Hf Hf O O O Hf O Hf O O O O O Hf Hf Hf Hf O O O Hf Hf O O Hf O O O Hf Hf Hf O Hf O O O O Li O Li O Li Ta O Li O Ta Li O O O Li", "tags": "0011110000011011100100011010011000111010011111001101010011111000110111101221211111121212122121112112222112212112212122121212211112221222112122211111111111111111", "positions_angstrom": [[3.377, 3.662, 5.804], [4.443, 4.417, 6.788], [7.198, 6.618, 8.925], [0.288, 9.833, 15.09], [5.171, 6.176, 12.383], [0.436, 7.341, 12.309], [4.053, 10.207, 8.252], [3.452, 9.07, 7.25], [10.32, 10.194, 5.617], [0.429, 7.787, 6.9], [9.6, 4.135, 7.115], [1.333, 0.696, 11.147], [4.012, 0.419, 9.699], [0.727, 4.237, 5.16], [6.182, 10.466, 11.544], [4.623, 1.895, 9.599], [0.377, 8.439, 11.173], [1.226, 7.245, 8.249], [0.24, 4.218, 8.234], [6.677, 9.647, 12.873], [5.361, 7.169, 6.732], [0.87, 9.965, 8.072], [9.397, 2.346, 5.126], [7.28, 2.633, 12.667], [0.054, 1.056, 10.224], [4.699, 8.564, 6.345], [9.669, 2.759, 14.89], [9.644, 3.925, 5.528], [10.428, 0.563, 8.747], [1.273, 9.696, 11.735], [9.03, 10.194, 8.81], [4.219, 6.012, 6.665], [7.773, 5.666, 7.76], [6.551, 6.678, 5.74], [1.036, 3.5, 11.096], [4.856, 4.196, 10.785], [0.002, 3.706, 9.773], [0.819, 9.331, 6.572], [4.666, 10.199, 11.008], [2.749, 7.837, 8.087], [1.814, 3.294, 6.006], [8.306, 7.728, 9.241], [0.337, 8.211, 14.892], [1.87, 10.269, 15.316], [6.777, 2.503, 14.242], [0.59, 6.981, 13.864], [6.019, 4.172, 6.395], [0.948, 5.666, 8.345], [8.402, 9.202, 9.861], [7.022, 9.837, 10.329], [9.992, 1.498, 7.494], [10.261, 10.152, 16.628], [1.41, 1.772, 5.596], [3.973, 3.368, 9.764], [2.364, 9.515, 6.121], [7.235, 5.285, 6.25], [2.476, 0.643, 10.047], [2.482, 3.488, 10.342], [0.748, 7.849, 9.723], [0.125, 3.118, 16.094], [5.956, 5.138, 11.44], [4.112, 3.984, 8.312], [5.928, 7.349, 8.26], [10.37, 1.303, 5.912], [6.829, 5.875, 10.296], [0.806, 1.906, 16.94], [1.483, 3.366, 7.604], [9.341, 9.018, 11.197], [1.27, 2.026, 12.051], [0.724, 4.479, 12.277], [8.81, 2.525, 12.38], [8.346, 4.826, 5.134], [9.013, 1.233, 19.068], [3.459, 5.267, 21.056], [10.458, 0.016, 21.053], [6.567, 9.498, 18.002], [6.957, 7.794, 20.866], [6.0, 3.658, 16.722], [3.788, 4.504, 17.964], [3.316, 7.92, 18.688], [5.182, 6.94, 18.993], [1.741, 1.314, 19.164], [8.744, 8.143, 17.188], [10.458, 3.793, 22.442], [1.449, 9.003, 18.402], [8.707, 2.5, 22.813], [4.311, 4.876, 15.058], [1.708, 1.13, 21.336], [3.543, 1.595, 17.053], [5.207, 7.752, 22.821], [3.459, 3.792, 22.438], [5.349, 7.184, 15.406], [5.21, 1.129, 21.336], [5.328, 10.231, 15.431], [2.068, 6.366, 14.04], [7.299, 1.204, 16.845], [3.457, 2.541, 20.852], [8.525, 10.283, 17.739], [5.048, 1.501, 19.154], [1.712, 4.94, 22.872], [3.458, 0.014, 21.05], [8.708, 6.385, 21.353], [1.707, 2.499, 22.806], [6.37, 1.535, 11.842], [1.795, 5.4, 17.432], [8.708, 10.196, 22.87], [10.459, 5.269, 21.06], [7.182, 7.668, 18.733], [10.457, 9.049, 22.448], [1.963, 0.156, 17.332], [1.668, 6.605, 19.176], [5.208, 2.498, 22.808], [10.451, 2.545, 20.855], [4.054, 6.491, 13.954], [5.209, 4.938, 22.871], [10.271, 7.735, 18.703], [10.449, 7.796, 20.867], [8.705, 7.753, 22.828], [10.453, 6.347, 17.054], [6.957, 2.542, 20.853], [4.317, 8.535, 13.596], [8.708, 1.132, 21.338], [7.715, 3.062, 15.922], [5.21, 6.381, 21.349], [6.96, 3.792, 22.441], [8.757, 6.471, 19.303], [7.791, 7.978, 14.744], [9.494, 3.523, 17.28], [5.367, 0.534, 17.417], [3.458, 9.048, 22.445], [6.96, 5.268, 21.058], [1.709, 10.195, 22.867], [0.012, 2.537, 18.801], [5.207, 10.194, 22.867], [1.705, 7.753, 22.82], [8.71, 4.94, 22.874], [5.185, 5.514, 16.825], [3.403, 2.733, 18.75], [6.958, 9.047, 22.447], [1.515, 3.899, 18.768], [1.708, 6.382, 21.35], [6.959, 0.014, 21.053], [3.456, 7.792, 20.864], [7.059, 6.353, 17.171], [9.926, 10.461, 13.945], [9.451, 4.318, 13.022], [6.902, 4.194, 12.316], [3.442, 9.971, 14.434], [9.903, 5.995, 14.316], [5.086, 3.21, 15.018], [5.972, 8.789, 14.494], [3.229, 6.782, 17.023], [8.67, 9.423, 13.087], [8.839, 9.115, 19.331], [8.704, 6.621, 15.838], [1.532, 4.493, 13.94], [3.807, 9.65, 17.777], [1.294, 4.19, 15.823], [7.936, 4.993, 15.36], [10.036, 1.695, 13.358]]}, "structure_after_r2SCAN": {"cell_angstrom": [10.5, 10.5, 28.0], "elements": "O Si Si Si O O O Si O O O Si Si O Si O Si Si Si O Si O O Si O O O Si Si O O O O O Si O O Si O O Si O O O O Si O O Si O O O O Si O Si O O O Si Si O O Si O O O O O O O O O O O O O O O Hf O O O Hf O O O Hf O O Hf O Hf O O O O Hf O O O Hf O O Hf O O Hf Hf Hf O O O Hf O Hf O O O O O Hf Hf Hf Hf O O O Hf Hf O O Hf O O O Hf Hf Hf O Hf O O O O Li O Li O Li Ta O Li O Ta Li O O O Li", "tags": "0011110000011011100100011010011000111010011111001101010011111000110111101221211111121212122121112112222112212112212122121212211112221222112122211111111111111111", "positions_angstrom": [[3.377, 3.662, 5.804], [4.443, 4.417, 6.788], [7.197, 6.613, 8.93], [0.466, 9.792, 15.152], [5.275, 6.134, 12.452], [0.551, 7.366, 12.354], [4.053, 10.207, 8.252], [3.452, 9.07, 7.25], [10.32, 10.194, 5.617], [0.429, 7.787, 6.9], [9.6, 4.135, 7.115], [1.381, 0.704, 11.132], [4.069, 0.42, 9.706], [0.727, 4.237, 5.16], [6.243, 10.444, 11.597], [4.676, 1.9, 9.604], [0.438, 8.433, 11.19], [1.226, 7.245, 8.249], [0.24, 4.218, 8.234], [6.765, 9.594, 12.902], [5.361, 7.169, 6.732], [0.87, 9.965, 8.072], [9.397, 2.346, 5.126], [7.381, 2.61, 12.724], [0.101, 1.062, 10.214], [4.699, 8.564, 6.345], [9.877, 2.679, 14.952], [9.644, 3.925, 5.528], [10.428, 0.563, 8.747], [1.327, 9.704, 11.712], [9.05, 10.177, 8.834], [4.219, 6.012, 6.665], [7.773, 5.666, 7.76], [6.551, 6.678, 5.74], [1.077, 3.5, 11.098], [4.883, 4.192, 10.806], [0.03, 3.71, 9.782], [0.819, 9.331, 6.572], [4.729, 10.208, 11.023], [2.749, 7.837, 8.087], [1.814, 3.294, 6.006], [8.305, 7.718, 9.268], [0.498, 8.163, 14.964], [2.053, 10.21, 15.378], [6.942, 2.501, 14.317], [0.738, 6.965, 13.894], [6.019, 4.172, 6.395], [0.948, 5.666, 8.345], [8.442, 9.184, 9.896], [7.078, 9.849, 10.366], [9.992, 1.498, 7.494], [10.435, 10.108, 16.685], [1.41, 1.772, 5.596], [4.011, 3.369, 9.769], [2.364, 9.515, 6.121], [7.235, 5.285, 6.25], [2.535, 0.653, 10.051], [2.515, 3.476, 10.335], [0.765, 7.832, 9.734], [0.331, 3.025, 16.164], [6.011, 5.1, 11.462], [4.112, 3.984, 8.312], [5.928, 7.349, 8.26], [10.37, 1.303, 5.912], [6.84, 5.856, 10.298], [1.039, 1.827, 17.011], [1.483, 3.366, 7.604], [9.393, 8.991, 11.225], [1.316, 2.024, 12.046], [0.795, 4.482, 12.287], [8.914, 2.508, 12.435], [8.346, 4.826, 5.134], [9.244, 1.134, 19.165], [3.689, 5.152, 21.139], [10.688, -0.099, 21.136], [6.782, 9.417, 18.104], [7.187, 7.68, 20.948], [6.216, 3.624, 16.793], [3.988, 4.41, 18.021], [3.524, 7.827, 18.772], [5.394, 6.843, 19.059], [1.964, 1.213, 19.235], [8.961, 8.077, 17.275], [10.688, 3.678, 22.524], [1.655, 8.911, 18.468], [8.937, 2.385, 22.896], [4.477, 4.838, 15.151], [1.938, 1.015, 21.418], [3.763, 1.507, 17.142], [5.437, 7.637, 22.904], [3.689, 3.677, 22.521], [5.524, 7.128, 15.474], [5.44, 1.014, 21.418], [5.528, 10.178, 15.511], [2.205, 6.324, 14.065], [7.506, 1.134, 16.934], [3.687, 2.426, 20.935], [8.733, 10.207, 17.836], [5.268, 1.405, 19.239], [1.942, 4.825, 22.955], [3.688, -0.101, 21.132], [8.938, 6.27, 21.435], [1.937, 2.384, 22.889], [6.446, 1.504, 11.936], [2.012, 5.301, 17.513], [8.938, 10.081, 22.952], [10.689, 5.154, 21.143], [7.401, 7.584, 18.819], [10.687, 8.934, 22.531], [2.187, 0.065, 17.406], [1.89, 6.505, 19.256], [5.438, 2.383, 22.89], [10.681, 2.43, 20.937], [4.195, 6.448, 14.042], [5.439, 4.824, 22.954], [10.489, 7.637, 18.786], [10.679, 7.681, 20.949], [8.935, 7.638, 22.91], [10.663, 6.271, 17.123], [7.187, 2.428, 20.936], [4.445, 8.488, 13.702], [8.938, 1.018, 21.421], [7.919, 2.99, 16.007], [5.44, 6.266, 21.432], [7.19, 3.677, 22.523], [8.973, 6.374, 19.38], [7.957, 7.937, 14.809], [9.705, 3.406, 17.359], [5.586, 0.439, 17.511], [3.688, 8.933, 22.527], [7.19, 5.153, 21.14], [1.939, 10.08, 22.949], [0.237, 2.439, 18.885], [5.437, 10.08, 22.95], [1.935, 7.638, 22.902], [8.94, 4.826, 22.956], [5.386, 5.465, 16.903], [3.622, 2.639, 18.832], [7.188, 8.932, 22.53], [1.734, 3.806, 18.854], [1.938, 6.267, 21.432], [7.189, -0.1, 21.136], [3.686, 7.678, 20.947], [7.268, 6.318, 17.218], [10.109, 10.407, 13.989], [9.568, 4.288, 13.105], [6.966, 4.144, 12.316], [3.645, 9.97, 14.517], [10.061, 5.966, 14.343], [5.263, 3.176, 15.122], [6.134, 8.732, 14.555], [3.424, 6.709, 17.102], [8.801, 9.39, 13.152], [9.057, 9.014, 19.416], [8.91, 6.58, 15.91], [1.598, 4.471, 13.982], [4.018, 9.556, 17.86], [1.483, 4.118, 15.893], [8.192, 4.915, 15.468], [10.154, 1.65, 13.398]]}, "run_times": ["melt and quench of 2 cells with the learned potential PET-MAD, 64 runs (160 atoms): 2,686 to 5,239 s each on 4 vCPUs (AMD EPYC, Intel Xeon).", "r²SCAN relaxation, 127 runs (160 atoms): 99 to 911 s each on 16 vCPUs (AMD EPYC, Intel Xeon).", "HSE06 single point, 3 runs (160 atoms): 622 to 738 s each on 16 vCPUs (Intel Xeon)."]}